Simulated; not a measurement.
{"formula": "Rb4PbBr6", "space_group": "R-3c", "property": "effective masses", "method": {"name": "r²SCAN+rVV10 without spin–orbit coupling or phonons, as the bare bands' conductivity masses, averaged over each edge's carriers at 300 K", "program": "The DFT code and BoltzTraP2 26.3.1"}, "notes": ["A carrier's mass is the harmonic mean over directions.", "The distance to the next band is the least at one k-point, among the states within 0.1 eV of the edge.", "Spin–orbit coupling on its heavy atoms can change the masses markedly.", "Spin–orbit coupling splits a degenerate valence top, and can make the holes' density-of-states mass lighter.", "Coordinates of k are in the reciprocal axes of the conventional cell.", "The remaining notes are on the crystal's structure and ground state.", "Without spin–orbit coupling, the gap in r²SCAN+rVV10 of a halide of Tl or Pb is typically about 10% too narrow.", "With spin–orbit coupling a gap in r²SCAN+rVV10 is usually too narrow, so it needn't be nearer the real one than the gap without."], "caution": "Some of these results are doubtful; see the notes after them.", "values": {"electron_mass_mₑ": 3.0, "electron_masses_by_direction_mₑ": {"in the ab plane": 3.7, "along c": 2.1}, "electron_density_of_states_mass_mₑ": 2.7, "effective_density_of_conduction_states_at_300_K_per_cm3": 1.1e+20, "conduction_bottom_at": "Γ", "distance_to_the_next_conduction_band_eV": 0.0, "hole_mass_mₑ": 3.8, "hole_masses_by_direction_mₑ": {"in the ab plane": 4.1, "along c": 3.3}, "hole_density_of_states_mass_mₑ": 4.7, "effective_density_of_valence_states_at_300_K_per_cm3": 2.5e+20, "valence_top_at": "zone-boundary point k = (0, 0, 1.5)", "distance_to_the_next_valence_band_eV": 0.0}, "structure": {"cell": {"a": 13.19, "c": 16.374}, "sites": [["Rb", "6a", 0, 0, 0.25], ["Rb", "18e", 0.3823, 0, 0.25], ["Pb", "6b", 0, 0, 0], ["Br", "36f", 0.0338, 0.2004, 0.3931]], "relaxed_in": "r²SCAN+rVV10", "starting_structure": "a measured one from the Crystallography Open Database"}, "ground_state": {"method": "r²SCAN+rVV10", "program": "dft", "energy_above_hull_meV_per_atom": 0, "magnetic_order": "none"}, "notes_on_the_results": {"notes": ["Two bands meet at the valence top.", "With spin–orbit coupling the conduction bottom is at a point near k = (0, 0, 1.25), so the electrons' masses may differ from these.", "A check of the slopes at some points suggests that the interpolation makes the electrons about 9% too heavy."], "on_the_method": {"known_error": "We have no test on bands as narrow as its holes', whose masses depend strongly on the functional, and whose real carriers often hop as small polarons."}}, "run_times": {"this_property": ["r²SCAN+rVV10 single point with band energies, 5 runs (22 atoms, 3×3×3 k-mesh): from 11 s (bands at 14 k-points) to 55 s (bands at 320 k-points) on 16 vCPUs (AMD EPYC), summing to 2.7 min.", "BoltzTraP2, band interpolation and Boltzmann transport (22 atoms, 8 bands, 226 irreducible k-points): 5 s on 4 vCPUs (AMD EPYC).", "Together these used 43 vCPU-minutes."]}}